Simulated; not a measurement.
{"formula": "La2MgVN", "space_group": "P4/mmm", "property": "magnetocrystalline anisotropy and orbital moments", "method": {"name": "r²SCAN with spin–orbit coupling, in the projected form, by second variation, summed by tetrahedra", "program": "dft", "known_error": "On 20 ferromagnetic metals in our tests, given their measured structures and orders, it had the measured easy direction for 16 and the anisotropy constant within a factor of two for 10, but another order can reverse its sign. r²SCAN has no unique form for spins that can tilt. On 60 random magnets with small cells, in the DFT code but with smearing, older PAW data and coarser k-meshes, the spin–orbit part in its multicollinear form, which we trust less, differed from the projected form's by a median of 21%, and had the other sign for 6. In the projected form, second variation came within 10% of self-consistent runs for 56 of the 58 of those that had both."}, "notes": ["The anisotropy is for 0 K, and includes the dipolar energy. We haven't tested the orbital moments against measurements.", "The remaining notes are on the crystal's structure and ground state.", "r²SCAN can give a metal moments that are too large, or that the real one lacks, and can choose the wrong order."], "structure": {"cell": {"a": 5.411, "c": 3.892}, "sites": [["La", "2e", 0, 0.5, 0.5], ["Mg", "1a", 0, 0, 0], ["V", "1c", 0.5, 0.5, 0], ["N", "1d", 0.5, 0.5, 0.5]], "relaxed_in": "r²SCAN", "starting_structure": "a calculated one from the Alexandria database"}, "values": {"anisotropy_constant_MJ_per_m3": 0.31, "anisotropy_energy_meV_per_magnetic_atom": 0.22, "easy_axis": "c", "direction_is_clear_of_the_k_point_error": true, "orbital_moments_μB": {"spins along c": {"V": -0.046}, "spins along a": {"V": -0.029}}}, "ground_state": {"method": "r²SCAN", "program": "dft", "energy_above_hull_meV_per_atom": 48, "magnetic_order": "antiferromagnetic"}, "notes_on_the_results": {"notes": ["In the calculated order, spins are parallel out to 3.89 Å, and opposed in all of the V–V pairs at 5.41 Å and in all at 6.67 Å. The real crystal's pattern can be another.", "Spin–orbit coupling is added to the collinear state by second variation. In r²SCAN the spin moments within atomic spheres are V ±1.43, N ±0.17 μB.", "The easy axis is c. Spins at right angles to it, along a, cost 0.219 meV per magnetic atom more, so K = 0.309 MJ/m³, to within about 0.004 from the k-points and how they are summed.", "In meV per magnetic atom, the energy along a less that along c is made of +0.206 from spin–orbit coupling in second variation with smearing, +0.005 from removing the smearing and +0.008 from the dipolar fields between the atoms (without a sample's shape). Half the change in each element's spin–orbit energy is La +0.202, Mg −0.003, V +0.002, N +0.001. That splits what two elements cause together equally between them, and would add up to the first part if second order were exact.", "Orbital moments are means over a site's atoms, projected on orthogonalised (Löwdin) atomic orbitals, in second variation, and positive where parallel to the atom's spin.", "The dipolar part is summed over the spin density of the run without spin–orbit coupling. It leaves out each atom's field on itself, taking an atom to be all the points that lie nearest to it. With touching spheres as the atoms, it would be −0.010 meV per magnetic atom, in place of +0.008.", "In its projected form, r²SCAN sees the spin density only along the direction that is being tested, so a tilt of the spins away from that direction has no exchange field.", "The finest k-mesh has 2,000 points. The directions' energies are summed on it by tetrahedra, which have no smearing but converge more slowly with the k-mesh. The density, the spin and orbital moments and the elements' shares have a Gaussian smearing of 0.1 eV. The PAW data and the cutoff, of 561 eV, are the defaults of the DFT code."]}, "run_times": {"this_property": ["r²SCAN single point (10 atoms, 250 k-points, spin-polarised): 54 s on 4 vCPUs (Intel Xeon).", "NumPy and SciPy, dipolar sum over the spin density: 10 s on 4 vCPUs (Intel Xeon).", "r²SCAN single point with force-theorem magnetic anisotropy, continued from the converged state (10 atoms, 250 k-points, 2,000-point k-mesh for the non-self-consistent bands, spin-polarised): 9.8 min on 4 vCPUs (Intel Xeon).", "Together these used 43 vCPU-minutes."]}}